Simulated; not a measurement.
{"formula": "TaGaAl2", "space_group": "I4/mmm", "property": "relaxed structure and formation energy", "method": {"name": "r²SCAN", "program": "dft", "known_error": "On alloys and other crystals with few anions or none in our tests, it missed measured formation enthalpies by 0.05 eV per atom and volumes by 1.5% on average. Its competing phases and elements may have used one too. Put on one zero, their energies agreed within 0.13 meV per atom in nine of ten, but about one magnetic run in fifty ended in another state."}, "notes": ["A learned potential took the relaxation's first steps, and DFT finished it. No distortion of lower symmetry was looked for, except any that an order of spins or orbitals brings, so the crystal may be unstable against one.", "The values with spin–orbit coupling rest on a further run, with no atom moved. All the others leave it out.", "The hull is built from a list of measured and predicted phases of these elements, in the same method. Most of those were relaxed by a learned potential and then loosely by DFT, which in a few left the potential's cell as it was.", "In our tests the cohesive energies of 22 transition metals missed by 0.4 eV per atom on average, and a compound carries its elements' errors in proportion.", "The states at the Fermi level are averaged over about 0.1 eV.", "The formation energy is relative to bcc Ta, α-Ga and fcc Al.", "Our list of phases has no other structure of this formula, so none was compared."], "structure": {"cell": {"a": 3.815, "c": 8.59}, "sites": [["Ta", "2a", 0, 0, 0], ["Ga", "2b", 0, 0, 0.5], ["Al", "4d", 0, 0.5, 0.25]], "relaxed_in": "r²SCAN", "before_relaxation": {"source": "a calculated one from the Open Quantum Materials Database", "space_group": "I4/mmm", "cell": {"a": 3.839, "c": 8.654}, "sites": [["Ta", "2a", 0, 0, 0], ["Ga", "2b", 0, 0, 0.5], ["Al", "4d", 0, 0.5, 0.25]]}}, "values": {"formation_energy_eV_per_atom": -0.349, "energy_above_hull_meV_per_atom": 0, "cohesive_energy_eV_per_atom": 4.84, "band_gap_eV": 0.0, "states_at_fermi_level_per_eV_per_atom": 0.13, "unenhanced_sommerfeld_coefficient_mJ_per_K2_per_mol_of_atoms": 0.3, "density_g_per_cm3": 8.09, "volume_Å3_per_atom": 15.63, "magnetic_order": "none", "formation_energy_with_spin_orbit_eV_per_atom": -0.345, "band_gap_with_spin_orbit_eV": 0.0, "states_at_fermi_level_with_spin_orbit_per_eV_per_atom": 0.11, "dimensions_of_bonding": 3, "is_polar": false, "nearest_neighbours_Å": {"Al–Al": 2.7, "Ta–Ga": 2.7}, "neighbours": {"Ta": "4 Ga at 2.70 Å and 8 Al at 2.87 Å [cuboctahedron]", "Ga": "4 Ta at 2.70 Å and 8 Al at 2.87 Å [cuboctahedron]", "Al": "4 Al at 2.70 Å, 4 Ta at 2.87 Å and 4 Ga at 2.87 Å [cuboctahedron]"}, "shortest_distances_of_other_pairs_Å": {"Ta–Ta": 3.81, "Ga–Ga": 3.81}, "lowest_mixture_of_other_formulas": [{"formula": "TaAl3", "space_group": "I4/mmm", "share_of_atoms": 0.5, "formation_energy_eV_per_atom": -0.369, "structure_is_from": "the Materials Project"}, {"formula": "TaGa2Al", "space_group": "I-4m2", "share_of_atoms": 0.5, "formation_energy_eV_per_atom": -0.292, "structure_is_from": "Alexandria"}], "energy_above_that_mixture_meV_per_atom": -18}, "notes_on_the_results": {"notes": ["The relaxed crystal is itself among the listed phases, one from OQMD.", "No moments survive from a start with parallel spins.", "Its electrons could fill whole bands, but these overlap the next by at least 0.98 eV."]}, "run_times": {"relaxation_and_ground_state": ["The learned potential PET-MAD, first guess at the structure, which DFT may not use (4 atoms): 10 s on 4 vCPUs (Intel Xeon).", "r²SCAN single point, 3 runs (4 atoms): from 4 s (512 k-points, spin-polarised, light settings) to 6 s (147 k-points, spin-polarised) on 4 vCPUs, summing to 14 s.", "r²SCAN relaxation, 2 runs (4 atoms): 3 s (600 k-points, 3 steps) and 21 s (3,888 k-points, 4 steps) on 4 vCPUs.", "r²SCAN single point with band energies (4 atoms, 800 k-points, bands at 301 k-points): 6 s on 4 vCPUs (Intel Xeon 6975P-C).", "r²SCAN single point with density of states (4 atoms, 3,087 k-points): 7 s on 4 vCPUs (AMD EPYC 9R45).", "r²SCAN+SOC single point with density of states (4 atoms, 3,087 k-points): 21 s on 4 vCPUs (AMD EPYC 9R45).", "Together these used 5.5 vCPU-minutes."]}}